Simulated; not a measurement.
{"material": "TiPdGe on ZnO(10-10)", "family": "contacts to zinc oxide and gallium oxide", "design": {"semiconductor": "ZnO", "face": "(10-10)", "contact": "TiPdGe"}, "name": "TiPdGe on ZnO(10-10)", "semiconductor": "ZnO", "semiconductor_face": "(10-10)", "contact": "TiPdGe", "contact_structure": "relaxed from COD 8102974", "contact_space_group": "P-62m", "spin": "none, so any magnetic order is left out", "terminating_element": null, "segregated_element": null, "method": "Periodic cells of alternating semiconductor and contact, each with two interfaces and its own orientation of the contact, which takes the strain. The learned potential PET-MAD chose each cell's endings and arrangement. Our DFT code then relaxed all but the semiconductor's middle in r²SCAN (PAW, 480 eV). A barrier joins r²SCAN's Fermi level to the bulk's HSE06 band edges through the electrostatic potential in that middle, with spin–orbit coupling in the valence edge. It and the interface energy are means of the cell's two interfaces. The interface energy is against the bulk semiconductor and the strained contact, whose strain energy is the learned potential's, at the chemical potentials given, which are in the middle of any range that is left free, and against the pure element for any added atoms. That with no reservoir has each cell at the potentials that favour it least, of those that the two crystals allow. A relaxation has settled once its forces are under 0.12 eV/Å and the next step promises under 0.03 eV, or once they are under 0.35 eV/Å and two steps have gained under 0.03 eV.", "check_against_measurements": {"summary": "This method failed its comparison with measurements on such contacts. Against published electron barriers of 28 contacts on ZnO and β-Ga₂O₃, it was 0.57 eV off (root mean square), and 0.28 eV too low on average. The difference between two contacts was 0.75 eV off, which is worse than the 0.25 eV of predicting none, as it makes barriers vary with the metal far more than measured ones do. Compounds and interface energies are unchecked. That comparison came before the search was made to favour stoichiometric faces, and a rerun of most of its cases was still worse than predicting none. The calculated gaps of ZnO and β-Ga₂O₃ are only 2.50 and 4.19 eV, against a measured 3.35 (as quoted in Allen's thesis, University of Canterbury, 2008) and 4.88 (as quoted by Mock et al., Physical Review B 96, 245205, 2017), so hole barriers are probably too low. So these values are this method's, and aren't known to be a real contact's.", "properties": {}}, "notes": ["every interface is clean and at 0 K; the search lets the outer 3 to 4 Å of each crystal mix, which for a reactive metal can take up most or all of the contact, as that may be only 11 Å thick", "the search is short and can miss the lowest arrangement, and the barriers have no image lowering or band bending", "the k-mesh is shifted to leave out the zone's centre, so states at a band's very edge aren't sampled; a negative barrier means that the Fermi level lies in the band, and its size is rough", "VASP supplied the band edges' small steps from the k-mesh to the true extrema, and the spin–orbit shift", "in choosing the cells, any more or less O than a stoichiometric face has was priced at whichever end of the semiconductor's range of chemical potentials favours it least"], "caution": "Some of these results are doubtful; see the notes after them.", "electron_barrier_eV": -0.22, "hole_barrier_eV": 2.72, "hse06_band_gap_eV": 2.5, "interface_energy_J_per_m2": 0.07, "interface_energy_with_no_reservoir_J_per_m2": 1.13, "values_are": "means over the cells", "cells_without_a_result": 0, "barrier_standard_error_eV": 0.27, "barrier_standard_error_is": "from the 0.27 eV by which such a contact's cells usually scatter", "chemical_potentials_against_the_elements_eV": {"Zn": -1.64, "O": -1.64, "Ti": -0.71, "Pd": -0.71, "Ge": -0.71}, "cells": [{"contact_face": "(10-10)", "contact_strains_percent": [-1.8, -6.2], "area_angstrom2": 67.7, "formula": "Ge18O68Pd18Ti22Zn66", "electron_barrier_eV": -0.22, "hole_barrier_eV": 2.72, "interface_energy_J_per_m2": 0.07, "k_mesh": [4, 4, 1], "largest_force_eV_per_angstrom": 0.057, "relaxation_settled": true, "thickest_mixed_layer_angstrom": 1.8, "contact_atoms": 58, "contact_atoms_over_3.6_angstrom_from_the_semiconductors": 33, "structure_from_the_learned_potential": {"lattice_angstrom": [[6.478, 0.0, 0.0], [0.0, 10.451, 0.0], [1.643, -3.936, 37.414]], "species": ["Pd", "Ge", "Ge", "Ti", "Pd", "Pd", "Ti", "Ti", "Ge", "Pd", "Ge", "Pd", "Ge", "Ge", "Pd", "Ti", "Ti", "Zn", "Zn", "O", "Ti", "O", "Ti", "O", "O", "O", "O", "O", "Zn", "Zn", "Zn", "Zn", "O", "O", "Zn", "Zn", "O", "Zn", "O", "O", "Zn", "O", "O", "O", "O", "Zn", "Zn", "Zn", "Zn", "Zn", "O", "Zn", "O", "Zn", "O", "Zn", "O", "Zn", "O", "Zn", "O", "Zn", "O", "Zn", "O", "Zn", "O", "Zn", "O", "Zn", "O", "Zn", "O", "Zn", "O", "Zn", "O", "Zn", "O", "Zn", "O", "Zn", "O", "Zn", "O", "Zn", "O", "Zn", "O", "Zn", "O", "Zn", "O", "Zn", "O", "Zn", "O", "Zn", "O", "Zn", "O", "Zn", "O", "Zn", "O", "Zn", "O", "Zn", "O", "Zn", "O", "Zn", "O", "Zn", "Zn", "Zn", "Zn", "O", "O", "O", "O", "Zn", "Zn", "O", "O", "Zn", "Zn", "O", "O", "Zn", "O", "Zn", "O", "Zn", "Zn", "O", "O", "Zn", "Zn", "O", "O", "O", "Zn", "Zn", "O", "O", "Ti", "O", "O", "O", "Zn", "Zn", "Zn", "Ti", "Ti", "Ti", "Zn", "Ti", "Ti", "Ge", "Pd", "Ge", "Ge", "Pd", "Pd", "Ti", "Ti", "Ti", "Pd", "Pd", "Pd", "Ge", "Ge", "Ge", "Pd", "Pd", "Pd", "Ge", "Ge", "Ge", "Ti", "Ti", "Ti", "Ti", "Ti", "Ti", "Ge", "Ge", "Ge", "Pd", "Pd", "Pd"], "cartesian_positions_angstrom": [[2.114, 1.407, -14.966], [0.374, 6.274, -15.026], [0.49, 9.997, -14.951], [4.236, 2.872, -14.78], [2.109, 4.472, -14.726], [2.201, 8.123, -14.792], [4.256, 6.423, -14.778], [4.31, 9.859, -14.762], [0.213, 2.837, -14.171], [6.144, 8.164, -13.518], [3.823, 4.674, -12.753], [6.339, 5.115, -12.835], [3.352, 0.831, -12.769], [1.909, 6.683, -12.653], [0.69, 0.601, -12.588], [1.975, 2.96, -12.231], [5.201, 2.533, -11.983], [4.573, 7.035, -11.983], [5.141, 9.751, -11.744], [4.774, 8.231, -10.42], [1.587, 5.324, -10.334], [1.694, 3.375, -10.311], [1.535, 10.418, -10.238], [4.982, 2.857, -10.22], [1.555, 8.632, -10.053], [3.003, 5.879, -9.363], [2.986, 0.611, -9.334], [0.203, 5.865, -9.336], [3.329, 2.528, -9.313], [3.219, 7.869, -9.325], [6.354, 7.838, -9.351], [0.118, 2.524, -9.239], [0.193, 0.572, -9.201], [3.254, 3.223, -7.516], [3.226, 5.205, -7.483], [3.227, 10.417, -7.446], [0.04, 3.239, -7.467], [0.005, 5.218, -7.447], [3.236, 8.443, -7.47], [6.434, 8.404, -7.479], [6.474, 10.369, -7.347], [4.846, 5.818, -6.582], [4.84, 0.627, -6.559], [1.626, 5.833, -6.539], [1.626, 0.612, -6.505], [4.876, 2.607, -6.53], [1.602, 7.811, -6.537], [1.655, 2.585, -6.503], [4.831, 7.799, -6.504], [4.854, 0.007, -4.648], [4.857, 8.477, -4.681], [4.857, 5.23, -4.656], [4.859, 3.249, -4.695], [1.622, -0.013, -4.625], [1.617, 8.462, -4.692], [1.62, 5.231, -4.646], [1.623, 3.251, -4.68], [3.239, 7.846, -3.74], [3.239, 5.866, -3.74], [3.239, 2.62, -3.74], [3.239, 0.64, -3.74], [6.478, 7.846, -3.74], [6.478, 5.866, -3.74], [6.478, 2.62, -3.74], [6.478, 0.64, -3.74], [6.478, 0.008, -1.87], [6.478, 8.479, -1.87], [6.478, 5.233, -1.87], [6.478, 3.253, -1.87], [3.239, 0.008, -1.87], [3.239, 8.479, -1.87], [3.239, 5.233, -1.87], [3.239, 3.253, -1.87], [4.858, 7.846, -0.935], [4.858, 5.866, -0.935], [4.858, 2.62, -0.935], [4.858, 0.64, -0.935], [1.619, 7.846, -0.935], [1.619, 5.866, -0.935], [1.619, 2.62, -0.935], [1.619, 0.64, -0.935], [1.619, 0.008, 0.935], [1.619, 8.479, 0.935], [1.619, 5.233, 0.935], [1.619, 3.253, 0.935], [4.858, 0.008, 0.935], [4.858, 8.479, 0.935], [4.858, 5.233, 0.935], [4.858, 3.253, 0.935], [6.478, 7.846, 1.87], [6.478, 5.866, 1.87], [6.478, 2.62, 1.87], [6.478, 0.64, 1.87], [3.239, 7.846, 1.87], [3.239, 5.866, 1.87], [3.239, 2.62, 1.87], [3.239, 0.64, 1.87], [3.239, 0.008, 3.74], [3.239, 8.479, 3.74], [3.239, 5.233, 3.74], [3.239, 3.253, 3.74], [6.478, 0.008, 3.74], [6.478, 8.479, 3.74], [6.478, 5.233, 3.74], [6.478, 3.253, 3.74], [1.62, 7.84, 4.644], [1.62, 5.859, 4.69], [1.62, 2.613, 4.64], [1.62, 0.634, 4.687], [4.857, 7.842, 4.644], [4.857, 5.861, 4.69], [4.858, 2.612, 4.637], [4.857, 0.633, 4.688], [1.63, 5.207, 6.526], [4.847, 10.432, 6.527], [1.621, 10.434, 6.526], [4.853, 5.214, 6.526], [4.866, 3.237, 6.534], [1.633, 3.229, 6.539], [4.848, 8.453, 6.544], [1.619, 8.454, 6.542], [6.484, 2.573, 7.398], [3.255, 2.568, 7.406], [0.008, 5.835, 7.484], [6.474, 0.6, 7.478], [6.473, 7.816, 7.415], [3.232, 7.816, 7.438], [3.233, 0.593, 7.505], [3.237, 5.834, 7.515], [6.45, 5.187, 9.295], [0.027, 3.222, 9.309], [6.455, 10.385, 9.31], [3.279, 3.228, 9.308], [3.289, 5.194, 9.34], [3.231, 10.384, 9.353], [6.453, 8.401, 9.328], [3.222, 8.395, 9.362], [1.655, 2.511, 10.076], [4.89, 2.566, 10.167], [1.604, 0.588, 10.262], [4.844, 0.598, 10.241], [4.882, 5.764, 10.336], [1.587, 7.838, 10.238], [4.849, 7.737, 10.222], [1.611, 5.816, 10.362], [1.805, 3.141, 12.04], [1.55, 5.015, 12.08], [1.48, 8.728, 12.036], [4.822, 8.524, 12.056], [4.958, 2.801, 12.196], [5.301, 5.258, 12.251], [1.127, 0.416, 12.175], [5.115, 0.439, 12.177], [3.14, 8.813, 13.01], [3.329, 2.564, 13.293], [6.346, 8.572, 13.198], [3.369, 6.151, 13.497], [6.543, 2.783, 13.385], [0.116, 5.922, 14.465], [1.928, 0.6, 14.552], [4.411, 0.202, 14.573], [1.984, 4.256, 14.771], [1.892, 7.696, 14.93], [4.495, 4.374, 14.918], [4.486, 7.764, 15.172], [2.663, 9.482, 16.72], [2.752, 2.373, 16.457], [2.638, 5.899, 16.75], [0.44, 7.662, 16.863], [0.576, 0.937, 16.747], [0.478, 3.879, 16.749], [5.358, 9.571, 16.634], [5.238, 2.259, 15.835], [5.272, 5.812, 16.818], [4.498, 7.726, 18.243], [4.605, 1.0, 18.186], [4.573, 3.835, 18.198], [2.094, 7.706, 18.68], [2.172, 0.732, 18.659], [2.151, 4.115, 18.592], [0.114, 9.49, 19.013], [0.243, 2.401, 19.229], [0.214, 5.899, 19.092], [3.488, 9.46, 20.124], [3.426, 2.419, 20.225], [3.435, 5.916, 20.114], [5.402, 7.65, 20.603], [5.354, 0.713, 20.696], [5.338, 4.201, 20.636], [1.316, 7.966, 21.059], [1.319, 0.357, 21.088], [1.298, 4.232, 20.967]]}, "structure_relaxed_in_r2scan": {"lattice_angstrom": [[6.478, 0.0, 0.0], [0.0, 10.451, 0.0], [1.632, -3.939, 37.45]], "species": ["Pd", "Ge", "Ge", "Ti", "Pd", "Pd", "Ti", "Ti", "Ge", "Pd", "Ge", "Pd", "Ge", "Ge", "Pd", "Ti", "Ti", "Zn", "Zn", "O", "Ti", "O", "Ti", "O", "O", "O", "O", "O", "Zn", "Zn", "Zn", "Zn", "O", "O", "Zn", "Zn", "O", "Zn", "O", "O", "Zn", "O", "O", "O", "O", "Zn", "Zn", "Zn", "Zn", "Zn", "O", "Zn", "O", "Zn", "O", "Zn", "O", "Zn", "O", "Zn", "O", "Zn", "O", "Zn", "O", "Zn", "O", "Zn", "O", "Zn", "O", "Zn", "O", "Zn", "O", "Zn", "O", "Zn", "O", "Zn", "O", "Zn", "O", "Zn", "O", "Zn", "O", "Zn", "O", "Zn", "O", "Zn", "O", "Zn", "O", "Zn", "O", "Zn", "O", "Zn", "O", "Zn", "O", "Zn", "O", "Zn", "O", "Zn", "O", "Zn", "O", "Zn", "O", "Zn", "Zn", "Zn", "Zn", "O", "O", "O", "O", "Zn", "Zn", "O", "O", "Zn", "Zn", "O", "O", "Zn", "O", "Zn", "O", "Zn", "Zn", "O", "O", "Zn", "Zn", "O", "O", "O", "Zn", "Zn", "O", "O", "Ti", "O", "O", "O", "Zn", "Zn", "Zn", "Ti", "Ti", "Ti", "Zn", "Ti", "Ti", "Ge", "Pd", "Ge", "Ge", "Pd", "Pd", "Ti", "Ti", "Ti", "Pd", "Pd", "Pd", "Ge", "Ge", "Ge", "Pd", "Pd", "Pd", "Ge", "Ge", "Ge", "Ti", "Ti", "Ti", "Ti", "Ti", "Ti", "Ge", "Ge", "Ge", "Pd", "Pd", "Pd"], "cartesian_positions_angstrom": [[2.095, 1.378, -14.981], [0.352, 6.258, -15.045], [0.458, 9.999, -14.959], [4.232, 2.849, -14.796], [2.12, 4.427, -14.709], [2.165, 8.09, -14.884], [4.226, 6.415, -14.777], [4.294, 9.867, -14.78], [0.207, 2.855, -14.184], [6.098, 8.168, -13.551], [3.824, 4.656, -12.72], [6.288, 5.175, -12.844], [3.357, 0.905, -12.8], [1.95, 6.576, -12.685], [0.716, 0.628, -12.566], [1.938, 3.013, -12.202], [5.253, 2.494, -11.998], [4.56, 7.06, -12.003], [5.123, 9.772, -11.846], [4.768, 8.272, -10.436], [1.672, 5.355, -10.338], [1.713, 3.4, -10.266], [1.514, 10.452, -10.228], [4.99, 2.869, -10.234], [1.542, 8.665, -10.028], [3.069, 5.916, -9.33], [2.979, 0.64, -9.323], [0.238, 5.879, -9.359], [3.346, 2.55, -9.33], [3.224, 7.907, -9.342], [6.344, 7.832, -9.397], [0.126, 2.565, -9.263], [0.193, 0.61, -9.169], [3.257, 3.232, -7.503], [3.239, 5.214, -7.493], [3.224, 10.441, -7.471], [0.041, 3.26, -7.463], [0.013, 5.241, -7.499], [3.232, 8.468, -7.46], [6.43, 8.407, -7.486], [6.47, 10.368, -7.361], [4.861, 5.827, -6.574], [4.838, 0.636, -6.55], [1.63, 5.842, -6.535], [1.622, 0.622, -6.494], [4.883, 2.619, -6.544], [1.6, 7.818, -6.559], [1.652, 2.595, -6.519], [4.828, 7.81, -6.521], [4.853, 0.008, -4.664], [4.857, 8.477, -4.674], [4.859, 5.231, -4.673], [4.86, 3.249, -4.685], [1.623, -0.015, -4.639], [1.616, 8.459, -4.688], [1.619, 5.232, -4.664], [1.623, 3.252, -4.671], [3.239, 7.846, -3.74], [3.239, 5.866, -3.74], [3.239, 2.62, -3.74], [3.239, 0.64, -3.74], [6.478, 7.846, -3.74], [6.478, 5.866, -3.74], [6.478, 2.62, -3.74], [6.478, 0.64, -3.74], [6.478, 0.008, -1.87], [6.478, 8.479, -1.87], [6.478, 5.233, -1.87], [6.478, 3.253, -1.87], [3.239, 0.008, -1.87], [3.239, 8.479, -1.87], [3.239, 5.233, -1.87], [3.239, 3.253, -1.87], [4.858, 7.846, -0.935], [4.858, 5.866, -0.935], [4.858, 2.62, -0.935], [4.858, 0.64, -0.935], [1.619, 7.846, -0.935], [1.619, 5.866, -0.935], [1.619, 2.62, -0.935], [1.619, 0.64, -0.935], [1.619, 0.008, 0.935], [1.619, 8.479, 0.935], [1.619, 5.233, 0.935], [1.619, 3.253, 0.935], [4.858, 0.008, 0.935], [4.858, 8.479, 0.935], [4.858, 5.233, 0.935], [4.858, 3.253, 0.935], [6.478, 7.846, 1.87], [6.478, 5.866, 1.87], [6.478, 2.62, 1.87], [6.478, 0.64, 1.87], [3.239, 7.846, 1.87], [3.239, 5.866, 1.87], [3.239, 2.62, 1.87], [3.239, 0.64, 1.87], [3.239, 0.008, 3.74], [3.239, 8.479, 3.74], [3.239, 5.233, 3.74], [3.239, 3.253, 3.74], [6.478, 0.008, 3.74], [6.478, 8.479, 3.74], [6.478, 5.233, 3.74], [6.478, 3.253, 3.74], [1.619, 7.84, 4.658], [1.62, 5.86, 4.678], [1.62, 2.611, 4.654], [1.619, 0.633, 4.679], [4.857, 7.842, 4.661], [4.858, 5.861, 4.681], [4.858, 2.611, 4.654], [4.857, 0.632, 4.682], [1.627, 5.208, 6.53], [4.843, 10.436, 6.542], [1.618, 10.439, 6.537], [4.851, 5.216, 6.536], [4.861, 3.237, 6.534], [1.629, 3.23, 6.535], [4.841, 8.455, 6.545], [1.61, 8.459, 6.538], [6.482, 2.577, 7.422], [3.248, 2.574, 7.434], [0.006, 5.841, 7.471], [6.47, 0.603, 7.477], [6.468, 7.822, 7.443], [3.22, 7.822, 7.457], [3.228, 0.599, 7.502], [3.233, 5.84, 7.499], [6.459, 5.209, 9.309], [0.028, 3.24, 9.302], [6.451, 10.392, 9.336], [3.262, 3.242, 9.312], [3.264, 5.211, 9.352], [3.218, 10.394, 9.38], [6.441, 8.407, 9.336], [3.192, 8.407, 9.354], [1.642, 2.534, 10.127], [4.887, 2.586, 10.164], [1.589, 0.607, 10.268], [4.838, 0.619, 10.232], [4.873, 5.773, 10.305], [1.574, 7.843, 10.292], [4.818, 7.741, 10.228], [1.608, 5.831, 10.341], [1.786, 3.171, 12.045], [1.553, 5.094, 12.125], [1.446, 8.78, 12.048], [4.754, 8.539, 12.024], [4.99, 2.824, 12.155], [5.331, 5.359, 12.241], [1.119, 0.427, 12.224], [5.11, 0.484, 12.204], [3.076, 8.919, 13.104], [3.354, 2.626, 13.228], [6.253, 8.48, 13.124], [3.404, 6.16, 13.561], [6.553, 2.872, 13.381], [0.159, 5.898, 14.445], [2.082, 0.624, 14.522], [4.584, 0.19, 14.61], [2.024, 4.256, 14.802], [1.905, 7.677, 14.935], [4.562, 4.326, 14.884], [4.534, 7.788, 15.156], [2.634, 9.465, 16.695], [2.726, 2.387, 16.47], [2.629, 5.876, 16.777], [0.46, 7.657, 16.893], [0.581, 0.913, 16.647], [0.462, 3.864, 16.77], [5.346, 9.545, 16.684], [5.192, 2.269, 15.962], [5.26, 5.817, 16.801], [4.498, 7.73, 18.262], [4.597, 0.962, 18.195], [4.558, 3.849, 18.238], [2.109, 7.68, 18.698], [2.131, 0.733, 18.644], [2.123, 4.093, 18.622], [0.125, 9.471, 19.042], [0.19, 2.377, 19.198], [0.181, 5.89, 19.102], [3.448, 9.471, 20.169], [3.412, 2.376, 20.247], [3.428, 5.882, 20.147], [5.37, 7.643, 20.615], [5.345, 0.692, 20.714], [5.359, 4.174, 20.656], [1.296, 7.965, 21.073], [1.324, 0.346, 21.121], [1.314, 4.229, 20.986]]}}], "notes_on_the_results": {"notes": ["at electron barriers under 0.37 eV the Fermi level is inside r²SCAN's own conduction band, whose electrons may hold the barrier up", "in its cell the two crystals have mixed, so the interface isn't abrupt: the barrier there is that of the mixed layer found, and not of the contact's own crystal and face, and the interface energy includes the heat of that reaction, as far as this thin cell and short search let it go", "the search could add or remove atoms at the chemical potentials given, as if from a reservoir, and the interface energy includes what that gained; had the two crystals been their only source, with pure elements left over, the same cells would give 1.13 J/m², or less if those elements reacted in turn"]}, "run_times": ["structure search with the learned potential PET-MAD (192 atoms): 968 s on 16 vCPUs (AMD EPYC).", "r²SCAN relaxation in our DFT code (192 atoms): 284 s on 16 vCPUs (AMD EPYC).", "r²SCAN single point in our DFT code (192 atoms): 1,743 s on 16 vCPUs (Intel Xeon)."]}